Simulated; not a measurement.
{"formula": "Ba2P7I", "space_group": "P2_1/m", "property": "spin–orbit splittings at the band edges", "method": {"name": "r²SCAN with spin–orbit coupling", "program": "dft", "known_error": "In our tests on 11 semiconductors with no atom heavier than tellurium, r²SCAN's split-off energies were typically 5% under the measured ones (in Carrier and Wei, arXiv:cond-mat/0403409), while its gaps are usually too narrow, and its spin splittings have had only one test against measurement (Sakano et al., arXiv:1205.3005)."}, "notes": ["The bands, and so the gap, were made self-consistent with spin–orbit coupling, with no atom moved.", "The crystal has an inversion, which with time reversal keeps every level twofold, so no band's spins are split.", "Coordinates of k are in the reciprocal axes of the conventional cell.", "The remaining notes are on the crystal's structure and ground state.", "The gap in r²SCAN+rVV10 is typically 20 to 30% too narrow, by our tests."], "values": {"r²SCAN_gap_without_the_coupling_eV": 1.87, "r²SCAN_gap_with_the_coupling_eV": 1.87, "valence_top_at": "zone-boundary point k = (0, 0, 0.5)", "conduction_bottom_at": "zone-boundary point k = (0.5, 0.5, 0)", "valence_spin_splitting_meV": 0, "valence_spin_splitting_coefficient_α_eV_Å": 0, "conduction_spin_splitting_meV": 0, "conduction_spin_splitting_coefficient_α_eV_Å": 0}, "structure": {"cell": {"a": 6.385, "b": 6.923, "c": 12.073, "beta": 95.99}, "sites": [["Ba", "2e", 0.0744, 0.25, 0.361], ["Ba", "2e", 0.302, 0.25, 0.9507], ["P", "2e", 0.4984, 0.25, 0.5519], ["P", "2e", 0.8344, 0.25, 0.5937], ["P", "2e", 0.8361, 0.25, 0.775], ["P", "4f", 0.3682, 0.5054, 0.1995], ["P", "4f", 0.3648, 0.0809, 0.6855], ["I", "2e", 0.8438, 0.25, 0.0864]], "relaxed_in": "r²SCAN+rVV10", "starting_structure": "a calculated one from the Materials Project"}, "ground_state": {"method": "r²SCAN+rVV10", "program": "dft", "energy_above_hull_meV_per_atom": 0, "magnetic_order": "none"}, "notes_on_the_results": {"notes": ["Without the coupling, neither edge is a threefold level that lies clear of the other bands, so no split-off energy is given."]}, "run_times": {"this_property": ["r²SCAN single point (20 atoms, 24 k-points): 17 s on 4 vCPUs (AMD EPYC).", "r²SCAN single point (20 atoms, 80 k-points): 12 s on 16 vCPUs (AMD EPYC).", "r²SCAN single point with band energies, 2 runs (20 atoms, 24 k-points): 10 s (bands at 38 k-points) and 15 s (bands at 75 k-points) on 16 vCPUs (AMD EPYC).", "r²SCAN+SOC single point with band energies (20 atoms, 24 k-points, with a search for the band edges over many further k-points): 37 s on 16 vCPUs (AMD EPYC).", "Together these used 21 vCPU-minutes."]}}